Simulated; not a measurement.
{"material": "Zr5Sn3C", "space_group": "P6_3/mcm (193)", "method": "Plane-wave PAW DFT in our DFT code, on a perfect, fully ordered crystal, which may really be disordered, or stable only at another pressure or temperature. The main method, r²SCAN, relaxed it at 0 K within its space group, and searched its primitive cell for a lower electronic or magnetic state. Its Fermi surface is in r²SCAN, PBEsol, LAK (the meta-GGA of Lebeda, Aschebrock and Kümmel), HSE06 and r²SCAN with spin–orbit coupling, all from that structure and any moments, with no further search. Spin–orbit coupling is left out unless it's named. The interpolated bands were cut into sheets at a row of energies, for a thermal mean at 295 K, and Chambers's formula was summed over the electrons' semiclassical orbits on them, without magnetic breakdown. Except in any section on phonons, the scattering isn't calculated. Every state is assumed to have either the same mean free path λ or the same relaxation time, whose size then cancels from the weak-field Hall coefficient. In r²SCAN, PBEsol, LAK, HSE06 and r²SCAN with spin–orbit coupling the sheets are the program's coarser ones, since the run with the usual ones failed. The Hall tensors for assumed scattering in r²SCAN, PBEsol, LAK, HSE06 and r²SCAN with spin–orbit coupling, at 295 K, and any bands' parts of them, come instead from further runs, in which our own code summed the weak-field limit of Chambers's formula over the sheets' triangles, with no orbits. Those sheets were cut at the usual accuracy, though in PBEsol, LAK, HSE06 and r²SCAN with spin–orbit coupling without the program's optional refinement.", "definitions": "The Hall tensor R is that of E = (R B) × J, and is negative for electrons. Its mean is a third of its trace. The Hall density is 1/|eR|, from that mean, and counts the carriers only for a single round pocket. ρλ is the resistivity times an equal path, and its mean is that of the mean conductivity. The Hall mobility is the size of the mean R over the mean resistivity, so in an anisotropic metal it mixes directions. It's left out where the anisotropy is extreme, or puts it above the mobility for every choice of axes. The ballistic conductance is per area of the named plane. x lies along a, y in the plane of a and b, and z at right angles to both.", "tests": "Our tests, as shares of a Hall tensor's largest component (or of 0.5e-10 m³/C, if that is more), for assumed scattering: in the main method, finer meshes and sheets moved about 4,000 metals' tensors at 0 K by a median 0.3%, about one in 100 by over 10%, and the worst by 56%. Our own sum over the triangles stands in for the orbits where the usual sheets failed, where ρλ differs over tenfold between directions, or where the tensors at 0 and 295 K lie very far apart. In PBEsol, VASP with BoltzTraP2 repeated 131 cells of up to 8 atoms within a median 2.5% for equal paths and 5% for equal times, though a tenth were over about 20% off, and the worst 73%. The finer settings moved the mean transverse magnetoresistance at 100 T nm by a median 0.3% of itself and up to 20%, where it's over 0.001%. HSE06's k-mesh is twice as coarse as the others', and neither it nor the phonons' meshes were tested.", "lab_check": "Our Hall coefficients missed their lab check, which was fixed beforehand for equal paths. In 15 nonmagnetic compounds at room temperature, two of them silicides and none an aluminide, the main method's differed from the measured ones by a median 59%, with one sign wrong, and 5 of 14 elements' signs were wrong too. For equal times the compounds' differed by 57%, with no sign wrong. With the phonons' own scattering they differed by 39%, with no sign wrong, in the 14 that gave a value. Most of the measurements are of films or were read off figures, and three doubtful ones were left out. Other studies of three of our worst misses, which we looked for only afterwards, differ from those used by up to tenfold and lie nearer to ours, so these figures may overstate our errors up to twofold.", "series": ["Crystals in P6_3/mcm with 2 C, 4+6 Zr and 6 X in the primitive cell: Hall coefficients", "Crystals in P6_3/mcm with 6 Sn, 4+6 Zr and 2 X in the primitive cell: Hall coefficients"], "doubts": ["Some of these results are doubtful; see the notes after them."], "with_the_phonons'_scattering": "Its phonons weren't calculated, so its stability is unchecked too.", "Hall_coefficient_at_295_K_for_assumed_scattering_1e-10_m3_C": {"r²SCAN": {"equal_mean_free_paths": {"field along a": -2.2, "field along c": -8.35, "mean": -4.25}, "equal_relaxation_times": {"field along a": -5.57, "field along c": -9.83, "mean": -6.99}}, "PBEsol": {"equal_mean_free_paths": {"field along a": -1.79, "field along c": -8.15, "mean": -3.91}, "equal_relaxation_times": {"field along a": -3.69, "field along c": -10.5, "mean": -5.95}}, "LAK": {"equal_mean_free_paths": {"field along a": -1.92, "field along c": -8.37, "mean": -4.07}, "equal_relaxation_times": {"field along a": -5.65, "field along c": -9.58, "mean": -6.96}}, "HSE06": {"equal_mean_free_paths": {"field along a": -1.75, "field along c": -8.44, "mean": -3.98}, "equal_relaxation_times": {"field along a": -6.03, "field along c": -9.67, "mean": -7.24}}, "r²SCAN with spin–orbit coupling": {"equal_mean_free_paths": {"field along a": -2.2, "field along c": -8.01, "mean": -4.14}, "equal_relaxation_times": {"field along a": -5.76, "field along c": -8.96, "mean": -6.83}}}, "its_mean_for_equal_paths": {"sign": "All 5 methods with a value have it negative, though they share that assumption.", "range_across_methods_1e-10_m3_C": 0.34, "as_percent_of_their_mean_size": 8.4}, "from_that_mean": {"r²SCAN": {"sign": "as of electrons", "Hall_density_1e22_per_cm3": 1.47, "Hall_density_per_atom": 0.297, "Hall_mobility_for_each_nm_of_path_cm2_V_s": 1.96}, "PBEsol": {"sign": "as of electrons", "Hall_density_1e22_per_cm3": 1.6, "Hall_density_per_atom": 0.323, "Hall_mobility_for_each_nm_of_path_cm2_V_s": 1.91}, "LAK": {"sign": "as of electrons", "Hall_density_1e22_per_cm3": 1.53, "Hall_density_per_atom": 0.311, "Hall_mobility_for_each_nm_of_path_cm2_V_s": 1.82}, "HSE06": {"sign": "as of electrons", "Hall_density_1e22_per_cm3": 1.57, "Hall_density_per_atom": 0.317, "Hall_mobility_for_each_nm_of_path_cm2_V_s": 1.72}, "r²SCAN with spin–orbit coupling": {"sign": "as of electrons", "Hall_density_1e22_per_cm3": 1.51, "Hall_density_per_atom": 0.306, "Hall_mobility_for_each_nm_of_path_cm2_V_s": 1.9}}, "by_band_in_r²SCAN_for_equal_paths": {"about": "The bands near the Fermi level, upwards in energy, but for those with next to no part. Two that a screw axis sticks together on a face of the zone count as one.", "bands": [{"percent_of_the_conductivity": 0.0, "part_of_the_mean_Hall_coefficient_1e-10_m3_C": 0.042}, {"percent_of_the_conductivity": 56.3, "part_of_the_mean_Hall_coefficient_1e-10_m3_C": 3.58}, {"percent_of_the_conductivity": 43.6, "part_of_the_mean_Hall_coefficient_1e-10_m3_C": -7.86}, {"percent_of_the_conductivity": 0.0, "part_of_the_mean_Hall_coefficient_1e-10_m3_C": -0.014}]}, "magnetoresistance": {"about": "The rise of the resistivity in a field, in % and to no finer than 0.001, for equal paths. It depends only on the field times the path. A mean is over fields and currents along x, y and z. These values have no lab check.", "transverse_mean": {"r²SCAN": {"100 T nm": 2.6, "1000 T nm": 57.0}, "PBEsol": {"100 T nm": 2.9, "1000 T nm": 63.0}, "LAK": {"100 T nm": 2.6, "1000 T nm": 56.0}, "HSE06": {"100 T nm": 2.5, "1000 T nm": 55.0}, "r²SCAN with spin–orbit coupling": {"100 T nm": 2.5, "1000 T nm": 57.0}}, "longitudinal_mean": {"r²SCAN": {"100 T nm": 1.3, "1000 T nm": 18.0}, "PBEsol": {"100 T nm": 1.6, "1000 T nm": 23.0}, "LAK": {"100 T nm": 1.3, "1000 T nm": 17.0}, "HSE06": {"100 T nm": 1.2, "1000 T nm": 15.0}, "r²SCAN with spin–orbit coupling": {"100 T nm": 1.2, "1000 T nm": 16.0}}, "in_r²SCAN_at_100_T_nm": {"field along x": {"current along x": 1.7, "current along y": 3.0, "current along z": 2.8}, "field along y": {"current along x": 3.0, "current along y": 1.6, "current along z": 2.8}, "field along z": {"current along x": 2.1, "current along y": 2.1, "current along z": 0.69}}}, "Fermi_surface": {"r²SCAN": {"rho_lambda_1e-16_ohm_m2": {"along a": 31.8, "along c": 13.2, "mean": 21.7}, "mean_speed_1e5_m_s": 3.08, "ballistic_conductance_1e15_S_m2": {"(0001)": 0.459, "(10-10)": 0.257, "(11-20)": 0.26, "(10-11)": 0.408}}, "PBEsol": {"rho_lambda_1e-16_ohm_m2": {"along a": 32.1, "along c": 11.8, "mean": 20.4}, "mean_speed_1e5_m_s": 2.86, "ballistic_conductance_1e15_S_m2": {"(0001)": 0.507, "(10-10)": 0.262, "(11-20)": 0.266, "(10-11)": 0.442}}, "LAK": {"rho_lambda_1e-16_ohm_m2": {"along a": 31.7, "along c": 14.0, "mean": 22.3}, "mean_speed_1e5_m_s": 3.15, "ballistic_conductance_1e15_S_m2": {"(0001)": 0.437, "(10-10)": 0.255, "(11-20)": 0.258, "(10-11)": 0.392}}, "HSE06": {"rho_lambda_1e-16_ohm_m2": {"along a": 32.3, "along c": 14.7, "mean": 23.1}, "mean_speed_1e5_m_s": 3.59, "ballistic_conductance_1e15_S_m2": {"(0001)": 0.418, "(10-10)": 0.25, "(11-20)": 0.252, "(10-11)": 0.378}}, "r²SCAN with spin–orbit coupling": {"rho_lambda_1e-16_ohm_m2": {"along a": 32.0, "along c": 13.3, "mean": 21.8}, "mean_speed_1e5_m_s": 3.04, "ballistic_conductance_1e15_S_m2": {"(0001)": 0.455, "(10-10)": 0.255, "(11-20)": 0.259, "(10-11)": 0.406}}}, "at_0_K": {"Hall_coefficient_1e-10_m3_C": {"r²SCAN": {"equal_mean_free_paths": {"field along a": -1.54, "field along c": -7.27, "mean": -3.45}, "equal_relaxation_times": {"field along a": -5.75, "field along c": -9.46, "mean": -6.98}}}, "largest_change_of_a_component_with_finer_meshes_and_sheets_in_r²SCAN": {"equal_mean_free_paths": {"1e-10_m3_C": 0.026, "percent_of_the_largest_component": 0.4}, "equal_relaxation_times": {"1e-10_m3_C": 0.036, "percent_of_the_largest_component": 0.4}}}, "copper_calculated_likewise": {"Hall_coefficient_at_295_K_1e-10_m3_C": {"with_the_phonons'_scattering": {"r²SCAN": -0.399, "PBEsol": -0.389, "RPBE": -0.477}, "equal_mean_free_paths": {"r²SCAN": -0.357, "PBEsol": -0.358, "LAK": -0.35, "HSE06": -0.375}, "equal_relaxation_times": {"r²SCAN": -0.452, "PBEsol": -0.453, "LAK": -0.444, "HSE06": -0.472}}, "transverse_magnetoresistance_at_100_T_nm_percent": {"r²SCAN": 0.027, "PBEsol": 0.027, "LAK": 0.027, "HSE06": 0.028}}, "structure_in_r²SCAN": {"conventional_cell": {"lengths_A": [8.4816, 8.4816, 5.8501], "angles_deg": [90.0, 90.0, 120.0]}, "primitive_vectors_A": [[8.4816, 0.0, 0.0], [-4.2408, 7.3453, 0.0], [0.0, 0.0, 5.8501]], "fractional_sites": [["Zr", 0.3333, 0.6667, 0.0], ["Zr", 0.6667, 0.3333, 0.5], ["Zr", 0.6667, 0.3333, 0.0], ["Zr", 0.3333, 0.6667, 0.5], ["Zr", 0.219, 0.0, 0.25], ["Zr", 0.0, 0.219, 0.25], ["Zr", 0.781, 0.781, 0.25], ["Zr", 0.781, 0.0, 0.75], ["Zr", 0.0, 0.781, 0.75], ["Zr", 0.219, 0.219, 0.75], ["Sn", 0.5959, 0.0, 0.25], ["Sn", 0.0, 0.5959, 0.25], ["Sn", 0.4041, 0.4041, 0.25], ["Sn", 0.4041, 0.0, 0.75], ["Sn", 0.0, 0.4041, 0.75], ["Sn", 0.5959, 0.5959, 0.75], ["C", 0.0, 0.0, 0.0], ["C", 0.0, 0.0, 0.5]]}, "notes_on_the_results": {"doubts": ["In HSE06 the program warned of a possible lower state, with a gap or unpaired spins, though true metals can get that warning too. None was searched for.", "In r²SCAN its ρλ differs 2.4-fold between directions, so a polycrystal's Hall coefficient can lie far from this mean."]}, "run_times": ["r²SCAN relaxation of the crystal, with a search for lower electronic states, in our DFT code (18 atoms): 168 s on 32 vCPUs (AMD EPYC).", "r²SCAN Fermi sheets at 295 K, with their orbits in a magnetic field, in our DFT code, in which at least one calculation stopped for want of memory: 153 s on 16 vCPUs (AMD EPYC 9755).", "r²SCAN Fermi sheets at 295 K, with their orbits in a magnetic field, in our DFT code (18 atoms): 101 s on 16 vCPUs (Intel Xeon).", "r²SCAN Fermi sheets at 0 K, with their orbits in a magnetic field, in our DFT code, 2 runs (18 atoms): 57 to 136 s each on 16 vCPUs (AMD EPYC, Intel Xeon).", "PBEsol Fermi sheets at 295 K, with their orbits in a magnetic field, in our DFT code, in which at least one calculation stopped for want of memory: 87 s on 16 vCPUs (Intel Xeon).", "PBEsol Fermi sheets at 295 K, with their orbits in a magnetic field, in our DFT code (18 atoms): 56 s on 16 vCPUs (AMD EPYC).", "LAK Fermi sheets at 295 K, with their orbits in a magnetic field, in our DFT code, in which at least one calculation stopped for want of memory: 153 s on 16 vCPUs (AMD EPYC 9755).", "LAK Fermi sheets at 295 K, with their orbits in a magnetic field, in our DFT code (18 atoms): 54 s on 16 vCPUs (AMD EPYC).", "HSE06 Fermi sheets at 295 K, with their orbits in a magnetic field, in our DFT code, in which at least one calculation stopped for want of memory: 154 s on 16 vCPUs (AMD EPYC).", "HSE06 Fermi sheets at 295 K, with their orbits in a magnetic field, in our DFT code (18 atoms): 74 s on 16 vCPUs (AMD EPYC).", "r²SCAN with spin–orbit coupling Fermi sheets at 295 K, with their orbits in a magnetic field, in our DFT code, in which at least one calculation stopped for want of memory: 327 s on 16 vCPUs (AMD EPYC).", "r²SCAN with spin–orbit coupling Fermi sheets at 295 K, with their orbits in a magnetic field, in our DFT code (18 atoms): 138 s on 16 vCPUs (AMD EPYC 9755).", "r²SCAN Fermi sheets at 295 K, for the sum over their triangles, in our DFT code (18 atoms): 177 s on 16 vCPUs (AMD EPYC).", "PBEsol Fermi sheets at 295 K, for the sum over their triangles, in our DFT code (18 atoms): 212 s on 16 vCPUs (Intel Xeon).", "LAK Fermi sheets at 295 K, for the sum over their triangles, in our DFT code (18 atoms): 67 s on 16 vCPUs (Intel Xeon).", "HSE06 Fermi sheets at 295 K, for the sum over their triangles, in our DFT code (18 atoms): 147 s on 16 vCPUs (AMD EPYC).", "r²SCAN with spin–orbit coupling Fermi sheets at 295 K, for the sum over their triangles, in our DFT code (18 atoms): 232 s on 16 vCPUs (Intel Xeon)."]}